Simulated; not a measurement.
{"series": "the step H in the O vacancy + H on a nearby anion → the vacancy + H₂, in a cell of charge +2, at the O vacancy of monoclinic HfO₂ in a stack of monoclinic HfO₂(001) on amorphous SiO₂, by its depth at interface 1, monoclinic HfO₂(001) under amorphous SiO₂", "what_changes": "its depth, and with it the local bonds and strain, which differ from site to site", "about": "These values are gathered from the members' own records, and the series may have further members that aren't given here. A pair of members is compared in the methods that have both. The methods disagree on it if two put it in opposite orders, each by more than any stated margin, and it's otherwise too close to tell if one is within that margin. Signs are counted likewise. A percentage is null where the mean size is within the margin. Agreement between methods doesn't show that they're right.", "quantities": [{"quantity": "the barrier from the start, in eV", "methods_and_checks": ["Plane-wave PAW DFT, with waves that fade out about a cutoff of 510 eV and end at 561, the one k-point (¼, ¼, ¼) and 0.01 eV of Gaussian smearing. A learned potential proposed each route, and r²SCAN and HSE06 each relaxed its ends and its elastic band, unless a member's note says otherwise. The other hybrids are single points on HSE06's path, and the other functionals on r²SCAN's. Each member has its own lowest route, so the partner atoms can differ, as well as what the series changes. A route has a start and an end. Each is this route's own local minimum, with the reactants or the products side by side, and their lowest form can lie well under it. Against 10 measured activation energies of H₂'s reaction with dangling bonds and of the H's loss, with zero-point terms, HSE06 was 0.35 eV off on average (16% of their size). That missed our marks, but beat predicting no change between like cases. The others' mean misses were: HISS 0.36 eV (17%), r²SCAN 0.39 eV (18%). At the Si and Ge of a channel, its barriers counted from H₂ in the gas were on average 0.33 eV too low (21%), and its energies to free an H atom 0.48 eV too high (18%). Some of the measured barriers count from H₂ dissolved in the oxide, which could move that first error by 0.1 eV (6%) either way. Those are all in Si, SiGe, SiC or SiO₂, and no other material's, passivant's or step's energy was checked."], "members": [{"member": "at a depth of 0.7 Å (O191, which was bonded to two Hf)", "HSE06": 0.99, "HISS": 1.11, "r²SCAN": 0.9}, {"member": "at a depth of 1.5 Å (O129, which was bonded to three Hf)", "HSE06": 1.67, "HISS": 1.83, "r²SCAN": 1.54}, {"member": "at a depth of 2.5 Å (O114, which was bonded to four Hf)", "note": "The two paths differ in whether Hf29–H269 changes, so some of the functionals' spread may come from that.", "HSE06": 1.18, "HISS": 1.27, "r²SCAN": 1.06}, {"member": "at a depth of 5.9 Å (O52, which was bonded to three Hf)", "note": "In r²SCAN another route's start, with the reactants placed otherwise, lies 0.07 eV under this one's, so the barrier from there is that much higher.", "HSE06": 0.96, "HISS": 1.05, "r²SCAN": 0.82}], "agreement": {"margin": 0.05, "all methods": {"on_each_member's_sign": {"agree": 4, "disagree": 0}, "on_each_pair's_order": {"agree": 5, "disagree": 0, "too_close_to_tell": 1}}, "HISS against HSE06": {"on_each_member's_sign": {"agree": 4, "disagree": 0}, "on_each_pair's_order": {"agree": 5, "disagree": 0, "too_close_to_tell": 1}, "mean_difference": 0.115, "mean_absolute_difference_as_percent_of_the_mean_size": 9.6, "mean_absolute_difference_in_changes_between_members_as_percent_of_their_mean_size": 10.3}, "r²SCAN against HSE06": {"on_each_member's_sign": {"agree": 4, "disagree": 0}, "on_each_pair's_order": {"agree": 5, "disagree": 0, "too_close_to_tell": 1}, "mean_difference": -0.12, "mean_absolute_difference_as_percent_of_the_mean_size": 10.0, "mean_absolute_difference_in_changes_between_members_as_percent_of_their_mean_size": 6.9}}}, {"quantity": "the reverse barrier, in eV", "methods_and_checks": ["Plane-wave PAW DFT, with waves that fade out about a cutoff of 510 eV and end at 561, the one k-point (¼, ¼, ¼) and 0.01 eV of Gaussian smearing. A learned potential proposed each route, and r²SCAN and HSE06 each relaxed its ends and its elastic band, unless a member's note says otherwise. The other hybrids are single points on HSE06's path, and the other functionals on r²SCAN's. Each member has its own lowest route, so the partner atoms can differ, as well as what the series changes. A route has a start and an end. Each is this route's own local minimum, with the reactants or the products side by side, and their lowest form can lie well under it. Against 10 measured activation energies of H₂'s reaction with dangling bonds and of the H's loss, with zero-point terms, HSE06 was 0.35 eV off on average (16% of their size). That missed our marks, but beat predicting no change between like cases. The others' mean misses were: HISS 0.36 eV (17%), r²SCAN 0.39 eV (18%). At the Si and Ge of a channel, its barriers counted from H₂ in the gas were on average 0.33 eV too low (21%), and its energies to free an H atom 0.48 eV too high (18%). Some of the measured barriers count from H₂ dissolved in the oxide, which could move that first error by 0.1 eV (6%) either way. Those are all in Si, SiGe, SiC or SiO₂, and no other material's, passivant's or step's energy was checked."], "members": [{"member": "at a depth of 0.7 Å (O191, which was bonded to two Hf)", "HSE06": 0.37, "HISS": 0.41, "r²SCAN": 0.37}, {"member": "at a depth of 1.5 Å (O129, which was bonded to three Hf)", "HSE06": 0.22, "HISS": 0.23, "r²SCAN": 0.2}, {"member": "at a depth of 2.5 Å (O114, which was bonded to four Hf)", "note": "The two paths differ in whether Hf29–H269 changes, so some of the functionals' spread may come from that.", "HSE06": 0.68, "HISS": 0.74, "r²SCAN": 0.64}, {"member": "at a depth of 5.9 Å (O52, which was bonded to three Hf)", "note": "In r²SCAN another route's start, with the reactants placed otherwise, lies 0.07 eV under this one's, so the barrier from there is that much higher.", "HSE06": 0.09, "HISS": 0.13, "r²SCAN": 0.09}], "agreement": {"margin": 0.05, "all methods": {"on_each_member's_sign": {"agree": 4, "disagree": 0}, "on_each_pair's_order": {"agree": 6, "disagree": 0}}, "HISS against HSE06": {"on_each_member's_sign": {"agree": 4, "disagree": 0}, "on_each_pair's_order": {"agree": 6, "disagree": 0}, "mean_difference": 0.0375, "mean_absolute_difference_as_percent_of_the_mean_size": 11.0, "mean_absolute_difference_in_changes_between_members_as_percent_of_their_mean_size": 7.8}, "r²SCAN against HSE06": {"on_each_member's_sign": {"agree": 4, "disagree": 0}, "on_each_pair's_order": {"agree": 6, "disagree": 0}, "mean_difference": -0.015, "mean_absolute_difference_as_percent_of_the_mean_size": 4.4, "mean_absolute_difference_in_changes_between_members_as_percent_of_their_mean_size": 7.3}}}, {"quantity": "the reaction energy, in eV", "methods_and_checks": ["Plane-wave PAW DFT, with waves that fade out about a cutoff of 510 eV and end at 561, the one k-point (¼, ¼, ¼) and 0.01 eV of Gaussian smearing. A learned potential proposed each route, and r²SCAN and HSE06 each relaxed its ends and its elastic band, unless a member's note says otherwise. The other hybrids are single points on HSE06's path, and the other functionals on r²SCAN's. Each member has its own lowest route, so the partner atoms can differ, as well as what the series changes. A route has a start and an end. Each is this route's own local minimum, with the reactants or the products side by side, and their lowest form can lie well under it. Against 10 measured activation energies of H₂'s reaction with dangling bonds and of the H's loss, with zero-point terms, HSE06 was 0.35 eV off on average (16% of their size). That missed our marks, but beat predicting no change between like cases. The others' mean misses were: HISS 0.36 eV (17%), r²SCAN 0.39 eV (18%). At the Si and Ge of a channel, its barriers counted from H₂ in the gas were on average 0.33 eV too low (21%), and its energies to free an H atom 0.48 eV too high (18%). Some of the measured barriers count from H₂ dissolved in the oxide, which could move that first error by 0.1 eV (6%) either way. Those are all in Si, SiGe, SiC or SiO₂, and no other material's, passivant's or step's energy was checked."], "members": [{"member": "at a depth of 0.7 Å (O191, which was bonded to two Hf)", "HSE06": 0.62, "HISS": 0.7, "r²SCAN": 0.53}, {"member": "at a depth of 1.5 Å (O129, which was bonded to three Hf)", "HSE06": 1.45, "HISS": 1.6, "r²SCAN": 1.34}, {"member": "at a depth of 2.5 Å (O114, which was bonded to four Hf)", "note": "The two paths differ in whether Hf29–H269 changes, so some of the functionals' spread may come from that.", "HSE06": 0.5, "HISS": 0.53, "r²SCAN": 0.41}, {"member": "at a depth of 5.9 Å (O52, which was bonded to three Hf)", "note": "In r²SCAN another route's start, with the reactants placed otherwise, lies 0.07 eV under this one's, so the barrier from there is that much higher.", "HSE06": 0.87, "HISS": 0.93, "r²SCAN": 0.73}], "agreement": {"margin": 0.05, "all methods": {"on_each_member's_sign": {"agree": 4, "disagree": 0}, "on_each_pair's_order": {"agree": 6, "disagree": 0}}, "HISS against HSE06": {"on_each_member's_sign": {"agree": 4, "disagree": 0}, "on_each_pair's_order": {"agree": 6, "disagree": 0}, "mean_difference": 0.08, "mean_absolute_difference_as_percent_of_the_mean_size": 9.3, "mean_absolute_difference_in_changes_between_members_as_percent_of_their_mean_size": 12.3}, "r²SCAN against HSE06": {"on_each_member's_sign": {"agree": 4, "disagree": 0}, "on_each_pair's_order": {"agree": 6, "disagree": 0}, "mean_difference": -0.107, "mean_absolute_difference_as_percent_of_the_mean_size": 12.5, "mean_absolute_difference_in_changes_between_members_as_percent_of_their_mean_size": 5.5}}}]}